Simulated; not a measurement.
{"formula": "K3Ag2FeCl9", "space_group": "C2/m", "property": "band gap", "method": {"name": "HSE06, without phonons or spin–orbit coupling", "program": "dft", "known_error": "In our tests HSE06 and r²SCAN disagreed on which magnets are half-metals, as on Co₂MnSi and Co₂FeSi, and we have no test of one spin's gap against measurement."}, "notes": ["HSE06 exaggerates a metal's splitting of the spins, and can make a half-metal of one that really has no such gap, or no moments.", "The calculation keeps the crystal's symmetry, so it could miss a gap that needs orbitals or charges to order, or atoms to pair.", "The remaining notes are on the crystal's structure and ground state.", "r²SCAN+U+rVV10 can choose the wrong magnetic order, or give one to a crystal that really has none."], "caution": "The crystal's structure or ground state is in some doubt; see the notes after the results.", "values": {"band_gap_eV": 0.0, "gap_of_one_spin_eV": 1.82, "sizes_of_the_largest_moments_within_atomic_spheres_μB": {"Fe": 4.05, "Ag": 0.17, "Cl": 0.15}}, "structure": {"cell": {"a": 12.213, "b": 6.971, "c": 8.803, "beta": 90.26}, "sites": [["K", "2a", 0, 0, 0], ["K", "4i", 0.3404, 0, 0.6939], ["Ag", "4i", 0.3306, 0, 0.175], ["Fe", "2c", 0, 0, 0.5], ["Cl", "2b", 0, 0.5, 0], ["Cl", "4e", 0.25, 0.25, 0], ["Cl", "4i", 0.1304, 0, 0.3038], ["Cl", "8j", 0.105, 0.2434, 0.6288]], "relaxed_in": "r²SCAN+U+rVV10 (U = 2.5 eV on Fe)", "starting_structure": "a calculated one from the Alexandria database"}, "ground_state": {"method": "r²SCAN+U+rVV10", "program": "dft", "energy_above_hull_meV_per_atom": 21, "band_gap_eV": 0.0, "magnetic_order": "ferromagnetic"}, "notes_on_the_results": {"notes": ["The valence and conduction bands overlap, by at least 0.26 eV.", "It is a half-metal in HSE06: the minority spin has a gap of 1.82 eV, with the Fermi level about 0.4 eV above the gap's lower edge.", "In r²SCAN+U+rVV10 it is a half-metal too.", "The remaining notes are on the crystal's structure and ground state.", "The crystal's relaxation began in space group P-3m1 with 15 atoms in the primitive cell, and didn't keep that symmetry.", "The crystal comes out as a metal with its U, which suits insulators: a U favours moments, and an order of charges or orbitals that would open a gap can be missed."]}, "run_times": {"this_property": ["HSE06 single point with band energies (15 atoms, 48 k-points, bands at 10 k-points, spin-polarised): 2.2 min on 16 vCPUs (Intel Xeon).", "HSE06 single point with band energies (15 atoms, 48 k-points, bands at 10 k-points, spin-polarised): 85 s on 32 vCPUs (Intel Xeon).", "PBEsol+U single point, 6 runs (15 atoms, 9 k-points, spin-polarised): 8 to 19 s each on 4 vCPUs (Intel Xeon), summing to 80 s.", "PBEsol+U search for the lowest filling of the orbitals (15 atoms, 9 k-points, spin-polarised, light settings): 10 s on 4 vCPUs (Intel Xeon).", "Together these used 87 vCPU-minutes."]}}